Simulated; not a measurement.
{"material": "Hf₂Si on Ga₂AsP(110)", "family": "metallic compounds on III–V and II–VI semiconductors", "design": {"semiconductor": "Ga2AsP", "face": "(110)", "contact": "Hf2Si"}, "name": "Hf₂Si on Ga₂AsP(110)", "semiconductor": "Ga2AsP", "semiconductor_face": "(110)", "contact": "Hf2Si", "contact_structure": "CuAl₂ type", "contact_space_group": "I4/mcm", "spin": "none, so any magnetic order is left out", "terminating_element": null, "segregated_element": null, "method": "Periodic cells of alternating semiconductor and contact, each with two interfaces and its own orientation of the contact, which takes the strain. The learned potential PET-MAD chose each cell's endings and arrangement. Our DFT code then relaxed all but the semiconductor's middle in r²SCAN (PAW, 480 eV). A barrier joins r²SCAN's Fermi level to the bulk's HSE06 band edges through the electrostatic potential in that middle, with spin–orbit coupling in the valence edge. It and the interface energy are means of the cell's two interfaces. The interface energy is against the bulk semiconductor and the strained contact, whose strain energy is the learned potential's, at the chemical potentials given, which are in the middle of any range that is left free, and against the pure element for any added atoms. That with no reservoir has each cell at the potentials that favour it least, of those that the two crystals allow with the difference between the two mixed elements held as given. A relaxation has settled once its forces are under 0.12 eV/Å and the next step promises under 0.03 eV, or once they are under 0.35 eV/Å and two steps have gained under 0.03 eV.", "check_against_measurements": {"summary": "This method failed its comparison with measurements on such contacts. Against 47 published barriers of cleanly laid contacts on III–V crystals, nearly all pure metals and two on an antimony-covered face, it was 0.30 eV off (root mean square), and 0.19 eV too low on average. The difference between two contacts on one crystal was 0.22 eV off, which is worse than the 0.17 eV of predicting none, though the difference between two semiconductors under one metal did beat that. These compounds, the ordered alloys and interface energies are unchecked. So these values are this method's, and aren't known to be a real contact's.", "properties": {}}, "notes": ["arsenic's chemical potential is against its layers as r²SCAN relaxed them, which lie much further apart than in grey arsenic", "every interface is clean and at 0 K; the search lets the outer 3 to 4 Å of each crystal mix, which for a reactive metal can take up most or all of the contact, as that may be only 11 Å thick", "the search is short and can miss the lowest arrangement, and the barriers have no image lowering or band bending", "the k-mesh is shifted to leave out the zone's centre, so states at a band's very edge aren't sampled; a negative barrier means that the Fermi level lies in the band, and its size is rough", "VASP supplied the band edges' small steps from the k-mesh to the true extrema, and the spin–orbit shift", "the two mixed elements' chemical potentials differ as the energies of formation of GaAs and GaP do, or as nearly as the contact allows", "Ga₂AsP is an ordered crystal, which stands for the alloy with equal parts"], "caution": "Some of these results are doubtful; see the notes after them.", "electron_barrier_eV": 0.76, "hole_barrier_eV": 1.05, "hse06_band_gap_eV": 1.81, "interface_energy_J_per_m2": 0.75, "interface_energy_with_no_reservoir_J_per_m2": 1.27, "values_are": "means over the cells", "cells_without_a_result": 0, "barrier_standard_error_eV": 0.1, "barrier_standard_error_is": "from the 0.14 eV by which such a contact's cells usually scatter", "chemical_potentials_against_the_elements_eV": {"Ga": -0.44, "As": -0.44, "P": -0.59, "Hf": -0.59, "Si": -1.18}, "cells": [{"contact_face": "(100)", "contact_strains_percent": [3.8, -6.9], "area_angstrom2": 65.6, "formula": "As21Ga44Hf31P24Si12", "electron_barrier_eV": 0.66, "hole_barrier_eV": 1.15, "interface_energy_J_per_m2": 0.56, "rough_electron_barriers_at_the_semiconductors_upper_and_lower_faces_from_the_field_in_its_middle_eV": [0.77, 0.56], "k_mesh": [4, 4, 1], "largest_force_eV_per_angstrom": 0.06, "relaxation_settled": true, "thickest_mixed_layer_angstrom": 0.4, "contact_atoms": 43, "contact_atoms_over_3.6_angstrom_from_the_semiconductors": 25, "structure_from_the_learned_potential": {"lattice_angstrom": [[3.93, 5.561, 0.0], [-7.861, 5.561, 0.0], [-1.822, 4.266, 40.642]], "species": ["Si", "Si", "Si", "Si", "Hf", "Hf", "Hf", "Hf", "Hf", "Hf", "Hf", "Hf", "Ga", "P", "Ga", "P", "P", "As", "As", "Ga", "Ga", "As", "Ga", "Ga", "P", "P", "P", "Ga", "Ga", "Ga", "Ga", "Ga", "As", "As", "As", "Ga", "P", "Ga", "P", "Ga", "P", "As", "Ga", "As", "Ga", "As", "Ga", "Ga", "P", "Ga", "P", "Ga", "P", "As", "Ga", "As", "Ga", "As", "Ga", "Ga", "P", "Ga", "P", "Ga", "P", "As", "Ga", "As", "Ga", "As", "Ga", "Ga", "P", "Ga", "P", "Ga", "P", "As", "As", "As", "Ga", "Ga", "Ga", "Ga", "Ga", "P", "P", "P", "Ga", "Ga", "As", "Ga", "Ga", "As", "As", "P", "Ga", "P", "P", "Ga", "Hf", "Hf", "Hf", "Ga", "Hf", "Hf", "Hf", "Hf", "Si", "Si", "Si", "Si", "Hf", "Hf", "Hf", "Hf", "Hf", "Hf", "Hf", "Hf", "Si", "Si", "Si", "Si", "Hf", "Hf", "Hf", "Hf", "Hf", "Hf", "Hf", "Hf"], "cartesian_positions_angstrom": [[-0.015, 1.373, -16.984], [-1.975, 2.775, -16.953], [-5.893, 5.558, -16.936], [-3.924, 4.173, -16.932], [-5.568, 8.166, -16.091], [1.598, 5.732, -16.025], [-2.326, 8.537, -16.003], [-1.578, 5.377, -15.962], [-0.378, 2.884, -14.739], [-3.558, 11.019, -14.64], [-4.255, 5.676, -14.64], [0.348, 8.229, -14.642], [-4.028, 8.434, -13.868], [-1.939, 6.996, -13.806], [0.05, 5.446, -13.693], [-6.089, 7.254, -13.564], [2.167, 6.61, -13.524], [-3.946, 4.249, -12.153], [-3.815, 9.885, -11.885], [-2.031, 2.721, -11.765], [-1.903, 8.317, -11.715], [-0.034, 4.155, -11.664], [-5.834, 8.451, -11.542], [-3.891, 5.546, -9.959], [-1.965, 6.936, -9.823], [1.938, 6.951, -9.816], [-5.838, 6.925, -9.778], [-3.924, 11.231, -9.781], [-0.023, 5.629, -9.731], [-1.967, 8.287, -7.862], [-1.969, 2.728, -7.841], [-5.868, 8.274, -7.814], [-3.927, 4.156, -7.941], [-3.925, 9.733, -7.869], [0.013, 4.137, -7.832], [-3.924, 5.588, -5.916], [-1.967, 6.948, -5.911], [-0.0, 0.049, -5.882], [-5.885, 6.932, -5.884], [-0.0, 5.607, -5.876], [1.962, 6.946, -5.9], [-3.93, 4.171, -3.931], [-1.965, 8.293, -3.931], [-3.93, 9.732, -3.931], [-5.896, 8.293, -3.931], [0.0, 4.171, -3.931], [-1.965, 2.732, -3.931], [-3.93, 5.61, -1.965], [-1.965, 6.951, -1.965], [0.0, 0.049, -1.965], [-5.896, 6.951, -1.965], [0.0, 5.61, -1.965], [1.965, 6.951, -1.965], [-3.93, 4.171, 0.0], [-1.965, 8.293, 0.0], [-3.93, 9.732, 0.0], [-5.896, 8.293, 0.0], [0.0, 4.171, 0.0], [-1.965, 2.732, 0.0], [-3.93, 5.61, 1.965], [-1.965, 6.951, 1.965], [0.0, 0.049, 1.965], [-5.896, 6.951, 1.965], [0.0, 5.61, 1.965], [1.965, 6.951, 1.965], [-3.93, 4.171, 3.931], [-1.965, 8.293, 3.931], [-3.93, 9.732, 3.931], [-5.896, 8.293, 3.931], [0.0, 4.171, 3.931], [-1.965, 2.732, 3.931], [-3.934, 5.606, 5.894], [-1.962, 6.938, 5.886], [-0.007, 0.042, 5.885], [-5.903, 6.942, 5.894], [-0.001, 5.588, 5.914], [1.957, 6.945, 5.903], [-3.935, 9.708, 7.849], [-3.931, 4.166, 7.882], [-0.008, 4.157, 7.915], [-1.959, 8.284, 7.824], [-5.912, 8.288, 7.837], [-1.969, 2.72, 7.862], [-3.975, 11.189, 9.764], [-3.923, 5.662, 9.799], [-1.925, 6.938, 9.781], [-5.928, 6.941, 9.807], [1.93, 6.928, 9.818], [0.0, 5.527, 9.942], [-1.91, 8.428, 11.585], [-3.975, 9.689, 11.7], [-6.01, 8.31, 11.729], [-1.895, 2.727, 11.735], [-3.849, 4.325, 11.928], [-0.041, 4.255, 12.063], [-5.739, 6.726, 13.551], [-3.882, 11.085, 13.669], [-2.117, 7.255, 13.64], [1.905, 6.838, 13.785], [0.044, 8.349, 13.891], [-0.307, 5.505, 14.609], [-3.526, 5.432, 14.708], [-4.249, 8.477, 14.785], [0.686, 2.943, 15.032], [-2.05, 3.012, 15.94], [2.441, 5.427, 16.017], [-6.192, 5.855, 16.046], [-1.524, 8.241, 16.105], [-1.844, 5.615, 16.962], [-3.824, 6.997, 17.022], [-5.728, 8.44, 17.133], [0.154, 4.32, 17.143], [-0.232, 1.656, 18.063], [-4.167, 4.422, 18.046], [0.521, 6.89, 18.034], [-3.425, 9.643, 18.084], [1.735, 4.442, 19.358], [-2.194, 7.206, 19.306], [-1.463, 4.093, 19.332], [-5.388, 6.856, 19.344], [0.136, 8.427, 20.333], [-3.789, 11.214, 20.357], [2.105, 7.043, 20.344], [-1.828, 9.818, 20.35], [-0.228, 5.826, 21.386], [-4.162, 8.598, 21.391], [-3.43, 5.479, 21.373], [0.512, 2.699, 21.399], [-2.192, 3.056, 22.606], [-6.127, 5.826, 22.657], [-1.468, 8.255, 22.615], [2.484, 5.475, 22.651]]}, "structure_relaxed_in_r2scan": {"lattice_angstrom": [[3.93, 5.561, 0.0], [-7.861, 5.561, 0.0], [-1.821, 4.26, 40.636]], "species": ["Si", "Si", "Si", "Si", "Hf", "Hf", "Hf", "Hf", "Hf", "Hf", "Hf", "Hf", "Ga", "P", "Ga", "P", "P", "As", "As", "Ga", "Ga", "As", "Ga", "Ga", "P", "P", "P", "Ga", "Ga", "Ga", "Ga", "Ga", "As", "As", "As", "Ga", "P", "Ga", "P", "Ga", "P", "As", "Ga", "As", "Ga", "As", "Ga", "Ga", "P", "Ga", "P", "Ga", "P", "As", "Ga", "As", "Ga", "As", "Ga", "Ga", "P", "Ga", "P", "Ga", "P", "As", "Ga", "As", "Ga", "As", "Ga", "Ga", "P", "Ga", "P", "Ga", "P", "As", "As", "As", "Ga", "Ga", "Ga", "Ga", "Ga", "P", "P", "P", "Ga", "Ga", "As", "Ga", "Ga", "As", "As", "P", "Ga", "P", "P", "Ga", "Hf", "Hf", "Hf", "Ga", "Hf", "Hf", "Hf", "Hf", "Si", "Si", "Si", "Si", "Hf", "Hf", "Hf", "Hf", "Hf", "Hf", "Hf", "Hf", "Si", "Si", "Si", "Si", "Hf", "Hf", "Hf", "Hf", "Hf", "Hf", "Hf", "Hf"], "cartesian_positions_angstrom": [[-0.02, 1.373, -16.987], [-1.972, 2.783, -16.959], [-5.895, 5.562, -16.947], [-3.92, 4.187, -16.947], [-5.591, 8.162, -16.115], [1.604, 5.736, -16.004], [-2.318, 8.555, -16.017], [-1.57, 5.383, -15.967], [-0.33, 2.915, -14.728], [-3.582, 11.023, -14.614], [-4.241, 5.671, -14.649], [0.343, 8.223, -14.673], [-4.018, 8.416, -13.959], [-1.973, 7.027, -13.79], [-0.014, 5.511, -13.679], [-6.084, 7.284, -13.591], [2.171, 6.645, -13.561], [-3.959, 4.284, -12.123], [-3.835, 9.86, -11.884], [-2.043, 2.747, -11.787], [-1.896, 8.322, -11.701], [-0.035, 4.158, -11.673], [-5.839, 8.43, -11.548], [-3.895, 5.545, -9.95], [-1.972, 6.942, -9.787], [1.947, 6.962, -9.816], [-5.843, 6.922, -9.756], [-3.921, 11.225, -9.828], [-0.021, 5.642, -9.747], [-1.97, 8.295, -7.842], [-1.965, 2.726, -7.845], [-5.865, 8.278, -7.813], [-3.924, 4.162, -7.919], [-3.925, 9.747, -7.88], [0.016, 4.147, -7.839], [-3.923, 5.59, -5.92], [-1.964, 6.949, -5.893], [0.0, 0.046, -5.897], [-5.885, 6.937, -5.872], [0.003, 5.604, -5.889], [1.966, 6.949, -5.89], [-3.93, 4.171, -3.931], [-1.965, 8.293, -3.931], [-3.93, 9.732, -3.931], [-5.896, 8.293, -3.931], [0.0, 4.171, -3.931], [-1.965, 2.732, -3.931], [-3.93, 5.61, -1.965], [-1.965, 6.951, -1.965], [0.0, 0.049, -1.965], [-5.896, 6.951, -1.965], [0.0, 5.61, -1.965], [1.965, 6.951, -1.965], [-3.93, 4.171, 0.0], [-1.965, 8.293, 0.0], [-3.93, 9.732, 0.0], [-5.896, 8.293, 0.0], [0.0, 4.171, 0.0], [-1.965, 2.732, 0.0], [-3.93, 5.61, 1.965], [-1.965, 6.951, 1.965], [0.0, 0.049, 1.965], [-5.896, 6.951, 1.965], [0.0, 5.61, 1.965], [1.965, 6.951, 1.965], [-3.93, 4.171, 3.931], [-1.965, 8.293, 3.931], [-3.93, 9.732, 3.931], [-5.896, 8.293, 3.931], [0.0, 4.171, 3.931], [-1.965, 2.732, 3.931], [-3.931, 5.605, 5.905], [-1.96, 6.942, 5.876], [-0.005, 0.043, 5.896], [-5.898, 6.945, 5.885], [0.002, 5.592, 5.916], [1.961, 6.949, 5.89], [-3.928, 9.713, 7.85], [-3.926, 4.177, 7.884], [-0.002, 4.167, 7.901], [-1.95, 8.286, 7.822], [-5.906, 8.287, 7.837], [-1.966, 2.725, 7.851], [-3.964, 11.195, 9.778], [-3.915, 5.648, 9.837], [-1.928, 6.938, 9.762], [-5.913, 6.944, 9.797], [1.938, 6.935, 9.797], [0.002, 5.539, 9.936], [-1.901, 8.402, 11.6], [-3.96, 9.7, 11.716], [-6.003, 8.329, 11.72], [-1.89, 2.739, 11.73], [-3.85, 4.304, 11.925], [-0.04, 4.276, 12.039], [-5.768, 6.768, 13.573], [-3.915, 11.146, 13.671], [-2.135, 7.287, 13.667], [1.892, 6.888, 13.776], [0.045, 8.368, 13.976], [-0.295, 5.514, 14.609], [-3.534, 5.435, 14.696], [-4.258, 8.504, 14.758], [0.69, 2.971, 15.027], [-2.022, 3.031, 15.952], [2.452, 5.425, 16.033], [-6.2, 5.885, 16.038], [-1.538, 8.244, 16.11], [-1.842, 5.624, 16.963], [-3.824, 7.006, 17.017], [-5.732, 8.441, 17.14], [0.158, 4.329, 17.14], [-0.241, 1.641, 18.084], [-4.162, 4.44, 18.045], [0.522, 6.913, 18.03], [-3.416, 9.632, 18.09], [1.746, 4.458, 19.342], [-2.189, 7.211, 19.304], [-1.467, 4.081, 19.322], [-5.386, 6.851, 19.342], [0.134, 8.431, 20.331], [-3.785, 11.216, 20.363], [2.102, 7.044, 20.354], [-1.824, 9.821, 20.348], [-0.228, 5.828, 21.378], [-4.156, 8.604, 21.386], [-3.431, 5.479, 21.367], [0.514, 2.699, 21.38], [-2.181, 3.062, 22.589], [-6.12, 5.82, 22.654], [-1.468, 8.25, 22.603], [2.485, 5.484, 22.652]]}}, {"contact_face": "(101)", "contact_strains_percent": [4.8, -4.8], "area_angstrom2": 109.3, "formula": "As36Ga68Hf59P35Si25", "electron_barrier_eV": 0.85, "hole_barrier_eV": 0.96, "interface_energy_J_per_m2": 0.93, "k_mesh": [6, 2, 1], "largest_force_eV_per_angstrom": 0.072, "relaxation_settled": true, "thickest_mixed_layer_angstrom": 1.7, "contact_atoms": 84, "contact_atoms_over_3.6_angstrom_from_the_semiconductors": 47, "structure_from_the_learned_potential": {"lattice_angstrom": [[0.0, 5.561, 0.0], [-19.652, 0.0, 0.0], [3.996, -0.426, 41.427]], "species": ["Hf", "Hf", "Si", "Si", "Hf", "Hf", "Si", "Si", "Hf", "Hf", "Hf", "Hf", "P", "Ga", "Ga", "Hf", "P", "P", "P", "Ga", "As", "P", "Hf", "Hf", "Ga", "As", "As", "Ga", "Ga", "As", "Ga", "As", "Ga", "Ga", "As", "P", "P", "Ga", "P", "Ga", "P", "Ga", "P", "Ga", "Ga", "Ga", "Ga", "Ga", "Ga", "Ga", "As", "As", "As", "As", "As", "Ga", "P", "Ga", "P", "Ga", "P", "Ga", "P", "Ga", "P", "As", "Ga", "As", "Ga", "As", "Ga", "As", "Ga", "As", "Ga", "Ga", "P", "Ga", "P", "Ga", "P", "Ga", "P", "Ga", "P", "As", "Ga", "As", "Ga", "As", "Ga", "As", "Ga", "As", "Ga", "Ga", "P", "Ga", "P", "Ga", "P", "Ga", "P", "Ga", "P", "As", "Ga", "As", "Ga", "As", "Ga", "As", "Ga", "As", "Ga", "Ga", "P", "Ga", "P", "Ga", "P", "Ga", "P", "Ga", "P", "As", "As", "As", "As", "Ga", "Ga", "As", "Ga", "Ga", "Ga", "Ga", "Ga", "Ga", "P", "Ga", "P", "P", "Ga", "P", "P", "As", "As", "As", "Ga", "As", "Ga", "Hf", "Hf", "Hf", "Hf", "As", "Ga", "Ga", "Si", "Hf", "Hf", "Hf", "Hf", "Hf", "Hf", "Hf", "Hf", "Si", "Si", "Si", "Si", "Hf", "Hf", "Hf", "Hf", "Hf", "Hf", "Hf", "Hf", "Si", "Si", "Si", "Si", "Hf", "Hf", "Hf", "Hf", "Hf", "Hf", "Hf", "Hf", "Si", "Si", "Si", "Si", "Hf", "Hf", "Hf", "Hf", "Hf", "Hf", "Hf", "Hf", "Si", "Si", "Si", "Si", "Hf", "Hf", "Hf", "Hf", "Hf", "Hf", "Hf", "Hf", "Si", "Si", "Si", "Si", "Hf", "Hf", "Hf", "Hf"], "cartesian_positions_angstrom": [[-18.129, 0.679, -16.706], [-13.214, 4.693, -16.418], [-7.576, 0.57, -16.405], [-2.778, 4.756, -16.4], [-3.406, 1.993, -16.311], [-8.245, 3.324, -16.293], [-12.609, 1.876, -16.262], [-17.513, 3.507, -16.381], [-10.22, 0.396, -15.836], [-5.362, 4.798, -15.765], [-15.427, 1.799, -15.789], [-0.435, 3.162, -15.764], [-5.864, 2.156, -15.505], [-0.716, 0.341, -15.259], [-15.648, 4.675, -15.249], [-11.033, 3.206, -14.457], [-13.701, 2.954, -14.388], [-8.866, 1.851, -14.066], [-17.943, 1.853, -14.119], [-7.989, 5.09, -14.022], [-12.197, 0.399, -14.021], [-2.106, 1.859, -13.936], [-2.738, 4.767, -13.774], [-17.916, 4.712, -13.794], [-5.299, 0.709, -13.436], [-11.654, 4.233, -11.96], [-15.91, 4.326, -11.954], [-13.816, 3.03, -11.905], [-9.576, 2.722, -11.835], [-0.154, 4.308, -11.88], [-5.804, 2.468, -11.744], [-7.632, 4.15, -11.744], [-17.804, 2.659, -11.763], [-1.975, 2.682, -11.614], [-3.99, 4.105, -11.593], [-13.77, 1.424, -10.059], [-9.754, 1.369, -9.892], [-11.746, 5.662, -9.945], [-17.736, 1.383, -9.806], [-15.757, 5.629, -9.912], [-1.962, 1.329, -9.725], [-7.784, 5.576, -9.782], [-5.876, 1.381, -9.659], [-0.011, 5.557, -9.797], [-3.952, 5.587, -9.671], [-13.748, 2.721, -7.99], [-9.83, 2.731, -7.907], [-17.666, 2.756, -7.852], [-1.955, 2.729, -7.796], [-5.901, 2.739, -7.75], [-11.796, 4.189, -7.971], [-15.696, 4.191, -7.928], [-7.871, 4.153, -7.829], [-19.643, 4.154, -7.83], [-3.92, 4.14, -7.756], [-15.69, 0.04, -5.914], [-17.659, 1.387, -5.909], [-11.805, 0.031, -5.93], [-13.747, 1.414, -5.965], [-7.893, 0.051, -5.881], [-9.854, 1.397, -5.927], [-3.927, 0.06, -5.85], [-5.909, 1.364, -5.848], [0.023, 0.053, -5.879], [-1.951, 1.372, -5.871], [-15.722, 4.171, -3.931], [-17.687, 2.732, -3.931], [-11.791, 4.171, -3.931], [-13.756, 2.732, -3.931], [-7.861, 4.171, -3.931], [-9.826, 2.732, -3.931], [-3.93, 4.171, -3.931], [-5.896, 2.732, -3.931], [0.0, 4.171, -3.931], [-1.965, 2.732, -3.931], [-15.722, 0.049, -1.965], [-17.687, 1.39, -1.965], [-11.791, 0.049, -1.965], [-13.756, 1.39, -1.965], [-7.861, 0.049, -1.965], [-9.826, 1.39, -1.965], [-3.93, 0.049, -1.965], [-5.896, 1.39, -1.965], [0.0, 0.049, -1.965], [-1.965, 1.39, -1.965], [-15.722, 4.171, 0.0], [-17.687, 2.732, 0.0], [-11.791, 4.171, 0.0], [-13.756, 2.732, 0.0], [-7.861, 4.171, 0.0], [-9.826, 2.732, 0.0], [-3.93, 4.171, 0.0], [-5.896, 2.732, 0.0], [0.0, 4.171, 0.0], [-1.965, 2.732, 0.0], [-15.722, 0.049, 1.965], [-17.687, 1.39, 1.965], [-11.791, 0.049, 1.965], [-13.756, 1.39, 1.965], [-7.861, 0.049, 1.965], [-9.826, 1.39, 1.965], [-3.93, 0.049, 1.965], [-5.896, 1.39, 1.965], [0.0, 0.049, 1.965], [-1.965, 1.39, 1.965], [-15.722, 4.171, 3.931], [-17.687, 2.732, 3.931], [-11.791, 4.171, 3.931], [-13.756, 2.732, 3.931], [-7.861, 4.171, 3.931], [-9.826, 2.732, 3.931], [-3.93, 4.171, 3.931], [-5.896, 2.732, 3.931], [0.0, 4.171, 3.931], [-1.965, 2.732, 3.931], [-15.67, 0.038, 5.908], [-17.662, 1.378, 5.904], [-11.801, 0.008, 5.963], [-13.73, 1.42, 5.998], [-7.922, 0.032, 5.915], [-9.866, 1.405, 5.967], [-3.935, 0.094, 5.796], [-5.938, 1.355, 5.85], [0.009, 0.071, 5.828], [-1.952, 1.388, 5.892], [-3.956, 4.104, 7.624], [-19.676, 4.186, 7.758], [-15.693, 4.134, 7.886], [-7.901, 4.132, 7.896], [-5.954, 2.74, 7.746], [-17.694, 2.774, 7.831], [-11.763, 4.241, 8.066], [-1.981, 2.749, 7.841], [-9.852, 2.7, 8.002], [-13.696, 2.715, 8.082], [-3.903, 5.641, 9.409], [-19.63, 5.783, 9.559], [-15.784, 5.776, 9.65], [-5.878, 1.328, 9.624], [-7.851, 5.594, 9.824], [-2.092, 1.448, 9.898], [-17.734, 1.569, 9.885], [-11.658, 5.808, 10.045], [-9.62, 1.54, 10.113], [-13.84, 1.438, 10.258], [-19.266, 3.8, 11.106], [-4.135, 4.073, 11.202], [-10.997, 3.828, 11.733], [-6.044, 2.237, 11.769], [-15.744, 4.546, 11.85], [-1.001, 0.53, 12.017], [-18.029, 0.393, 12.387], [-8.604, 2.988, 12.454], [-3.369, 1.828, 12.502], [-13.239, 4.806, 12.542], [-7.721, 5.689, 12.549], [-12.476, 1.992, 12.866], [-17.498, 3.146, 12.908], [-2.731, 4.552, 13.037], [-15.122, 1.851, 13.036], [-10.273, 0.438, 13.385], [-5.46, 4.531, 13.427], [-0.52, 3.143, 13.451], [-6.038, 1.822, 14.522], [-15.794, 4.83, 14.613], [-10.879, 3.409, 14.63], [-1.078, 0.516, 14.708], [-13.566, 3.291, 14.867], [-18.441, 4.628, 14.914], [-3.753, 0.406, 14.956], [-8.67, 1.883, 15.012], [-12.841, 0.498, 15.256], [-17.758, 1.804, 15.278], [-7.99, 4.607, 15.261], [-3.073, 3.161, 15.334], [-5.448, 4.521, 16.645], [-0.476, 3.16, 16.643], [-15.215, 1.829, 16.59], [-10.309, 0.387, 16.655], [-9.595, 3.167, 17.006], [-4.734, 1.737, 16.988], [-19.42, 0.39, 17.028], [-14.503, 4.607, 16.97], [-7.378, 1.644, 17.438], [-2.47, 5.812, 17.424], [-17.176, 4.449, 17.378], [-12.282, 3.085, 17.38], [-7.908, 4.593, 18.673], [-3.014, 3.189, 18.628], [-17.73, 1.847, 18.613], [-12.815, 0.466, 18.618], [-10.571, 4.502, 19.05], [-5.675, 3.073, 19.075], [-0.746, 1.7, 19.042], [-15.486, 0.343, 19.013], [-9.845, 1.712, 19.397], [-4.973, 0.291, 19.401], [-0.031, 4.474, 19.381], [-14.778, 3.118, 19.353], [-7.325, 1.628, 20.803], [-2.425, 0.234, 20.713], [-17.156, 4.428, 20.719], [-12.24, 3.044, 20.698], [-11.52, 0.277, 21.048], [-6.617, 4.398, 21.134], [-1.704, 3.028, 21.033], [-16.442, 1.654, 21.027], [-9.279, 4.297, 21.509], [-4.362, 2.913, 21.506], [-19.094, 1.542, 21.483], [-14.2, 5.718, 21.458], [-9.838, 1.67, 22.769], [-4.915, 0.314, 22.747], [-19.675, 4.464, 22.682], [-14.764, 3.092, 22.682], [-12.483, 1.593, 23.082], [-7.589, 5.695, 23.211], [-2.674, 4.351, 23.189], [-17.423, 2.967, 23.213], [-11.754, 4.357, 23.354], [-6.854, 2.925, 23.592], [-1.931, 1.551, 23.333], [-16.72, 5.79, 23.381]]}, "structure_relaxed_in_r2scan": {"lattice_angstrom": [[0.0, 5.561, 0.0], [-19.652, 0.0, 0.0], [3.991, -0.461, 41.382]], "species": ["Hf", "Hf", "Si", "Si", "Hf", "Hf", "Si", "Si", "Hf", "Hf", "Hf", "Hf", "P", "Ga", "Ga", "Hf", "P", "P", "P", "Ga", "As", "P", "Hf", "Hf", "Ga", "As", "As", "Ga", "Ga", "As", "Ga", "As", "Ga", "Ga", "As", "P", "P", "Ga", "P", "Ga", "P", "Ga", "P", "Ga", "Ga", "Ga", "Ga", "Ga", "Ga", "Ga", "As", "As", "As", "As", "As", "Ga", "P", "Ga", "P", "Ga", "P", "Ga", "P", "Ga", "P", "As", "Ga", "As", "Ga", "As", "Ga", "As", "Ga", "As", "Ga", "Ga", "P", "Ga", "P", "Ga", "P", "Ga", "P", "Ga", "P", "As", "Ga", "As", "Ga", "As", "Ga", "As", "Ga", "As", "Ga", "Ga", "P", "Ga", "P", "Ga", "P", "Ga", "P", "Ga", "P", "As", "Ga", "As", "Ga", "As", "Ga", "As", "Ga", "As", "Ga", "Ga", "P", "Ga", "P", "Ga", "P", "Ga", "P", "Ga", "P", "As", "As", "As", "As", "Ga", "Ga", "As", "Ga", "Ga", "Ga", "Ga", "Ga", "Ga", "P", "Ga", "P", "P", "Ga", "P", "P", "As", "As", "As", "Ga", "As", "Ga", "Hf", "Hf", "Hf", "Hf", "As", "Ga", "Ga", "Si", "Hf", "Hf", "Hf", "Hf", "Hf", "Hf", "Hf", "Hf", "Si", "Si", "Si", "Si", "Hf", "Hf", "Hf", "Hf", "Hf", "Hf", "Hf", "Hf", "Si", "Si", "Si", "Si", "Hf", "Hf", "Hf", "Hf", "Hf", "Hf", "Hf", "Hf", "Si", "Si", "Si", "Si", "Hf", "Hf", "Hf", "Hf", "Hf", "Hf", "Hf", "Hf", "Si", "Si", "Si", "Si", "Hf", "Hf", "Hf", "Hf", "Hf", "Hf", "Hf", "Hf", "Si", "Si", "Si", "Si", "Hf", "Hf", "Hf", "Hf"], "cartesian_positions_angstrom": [[-18.147, 0.679, -16.727], [-13.205, 4.733, -16.48], [-7.585, 0.59, -16.395], [-2.772, 4.784, -16.418], [-3.385, 2.032, -16.379], [-8.252, 3.33, -16.288], [-12.611, 1.908, -16.269], [-17.502, 3.512, -16.361], [-10.239, 0.448, -15.841], [-5.357, 4.798, -15.77], [-15.415, 1.797, -15.782], [-0.434, 3.213, -15.748], [-5.858, 2.177, -15.519], [-0.767, 0.387, -15.236], [-15.638, 4.67, -15.223], [-11.021, 3.268, -14.502], [-13.695, 3.007, -14.386], [-8.865, 1.88, -14.036], [-17.923, 1.897, -14.122], [-8.166, 5.085, -14.0], [-12.239, 0.427, -14.054], [-2.197, 1.873, -13.942], [-2.875, 4.797, -13.829], [-17.916, 4.818, -13.802], [-5.345, 0.784, -13.499], [-11.661, 4.227, -11.94], [-15.921, 4.319, -11.923], [-13.808, 3.043, -11.888], [-9.622, 2.717, -11.811], [-0.073, 4.241, -11.829], [-5.817, 2.495, -11.77], [-7.679, 4.155, -11.762], [-17.768, 2.665, -11.717], [-1.955, 2.688, -11.629], [-3.966, 4.078, -11.57], [-13.769, 1.423, -10.034], [-9.757, 1.374, -9.869], [-11.747, 5.67, -9.945], [-17.712, 1.357, -9.779], [-15.744, 5.613, -9.885], [-1.934, 1.315, -9.735], [-7.789, 5.589, -9.801], [-5.872, 1.378, -9.685], [0.017, 5.537, -9.784], [-3.932, 5.597, -9.69], [-13.742, 2.714, -7.976], [-9.826, 2.736, -7.901], [-17.662, 2.742, -7.843], [-1.947, 2.716, -7.811], [-5.892, 2.735, -7.776], [-11.792, 4.192, -7.966], [-15.693, 4.178, -7.903], [-7.859, 4.156, -7.843], [-19.637, 4.143, -7.811], [-3.912, 4.141, -7.77], [-15.689, 0.038, -5.913], [-17.658, 1.382, -5.893], [-11.798, 0.028, -5.936], [-13.742, 1.406, -5.947], [-7.882, 0.05, -5.893], [-9.844, 1.396, -5.916], [-3.922, 0.054, -5.86], [-5.901, 1.369, -5.853], [0.022, 0.052, -5.881], [-1.95, 1.374, -5.866], [-15.722, 4.171, -3.931], [-17.687, 2.732, -3.931], [-11.791, 4.171, -3.931], [-13.756, 2.732, -3.931], [-7.861, 4.171, -3.931], [-9.826, 2.732, -3.931], [-3.93, 4.171, -3.931], [-5.896, 2.732, -3.931], [0.0, 4.171, -3.931], [-1.965, 2.732, -3.931], [-15.722, 0.049, -1.965], [-17.687, 1.39, -1.965], [-11.791, 0.049, -1.965], [-13.756, 1.39, -1.965], [-7.861, 0.049, -1.965], [-9.826, 1.39, -1.965], [-3.93, 0.049, -1.965], [-5.896, 1.39, -1.965], [0.0, 0.049, -1.965], [-1.965, 1.39, -1.965], [-15.722, 4.171, 0.0], [-17.687, 2.732, 0.0], [-11.791, 4.171, 0.0], [-13.756, 2.732, 0.0], [-7.861, 4.171, 0.0], [-9.826, 2.732, 0.0], [-3.93, 4.171, 0.0], [-5.896, 2.732, 0.0], [0.0, 4.171, 0.0], [-1.965, 2.732, 0.0], [-15.722, 0.049, 1.965], [-17.687, 1.39, 1.965], [-11.791, 0.049, 1.965], [-13.756, 1.39, 1.965], [-7.861, 0.049, 1.965], [-9.826, 1.39, 1.965], [-3.93, 0.049, 1.965], [-5.896, 1.39, 1.965], [0.0, 0.049, 1.965], [-1.965, 1.39, 1.965], [-15.722, 4.171, 3.931], [-17.687, 2.732, 3.931], [-11.791, 4.171, 3.931], [-13.756, 2.732, 3.931], [-7.861, 4.171, 3.931], [-9.826, 2.732, 3.931], [-3.93, 4.171, 3.931], [-5.896, 2.732, 3.931], [0.0, 4.171, 3.931], [-1.965, 2.732, 3.931], [-15.671, 0.042, 5.924], [-17.674, 1.376, 5.892], [-11.804, 0.004, 5.981], [-13.728, 1.424, 6.006], [-7.919, 0.048, 5.916], [-9.868, 1.411, 5.966], [-3.948, 0.106, 5.794], [-5.942, 1.374, 5.851], [-0.006, 0.078, 5.832], [-1.965, 1.4, 5.882], [-3.986, 4.122, 7.616], [-19.706, 4.199, 7.76], [-15.718, 4.111, 7.881], [-7.903, 4.155, 7.892], [-5.972, 2.739, 7.769], [-17.73, 2.772, 7.814], [-11.768, 4.253, 8.103], [-2.015, 2.771, 7.828], [-9.846, 2.706, 8.018], [-13.704, 2.702, 8.118], [-3.899, 5.693, 9.383], [-19.709, 5.823, 9.559], [-15.859, 5.72, 9.675], [-5.884, 1.324, 9.641], [-7.832, 5.546, 9.897], [-2.111, 1.51, 9.866], [-17.793, 1.554, 9.85], [-11.64, 5.821, 10.138], [-9.583, 1.544, 10.132], [-13.922, 1.371, 10.268], [-19.236, 3.759, 11.063], [-4.09, 4.144, 11.208], [-10.997, 3.799, 11.759], [-6.02, 2.321, 11.738], [-15.726, 4.509, 11.876], [-0.987, 0.328, 12.023], [-18.006, 0.383, 12.296], [-8.588, 3.048, 12.437], [-3.361, 1.792, 12.476], [-13.225, 4.88, 12.47], [-7.71, 5.786, 12.683], [-12.449, 2.01, 12.836], [-17.473, 3.079, 12.859], [-2.721, 4.484, 13.069], [-15.104, 1.87, 13.07], [-10.291, 0.439, 13.392], [-5.459, 4.525, 13.416], [-0.497, 3.104, 13.432], [-6.006, 1.839, 14.52], [-15.794, 4.823, 14.603], [-10.852, 3.405, 14.621], [-1.088, 0.494, 14.68], [-13.529, 3.32, 14.841], [-18.433, 4.615, 14.889], [-3.748, 0.389, 14.942], [-8.645, 1.886, 14.988], [-12.82, 0.515, 15.22], [-17.733, 1.784, 15.252], [-7.959, 4.594, 15.272], [-3.051, 3.127, 15.333], [-5.434, 4.518, 16.646], [-0.473, 3.154, 16.612], [-15.207, 1.844, 16.549], [-10.304, 0.397, 16.62], [-9.578, 3.183, 17.013], [-4.705, 1.734, 16.99], [-19.399, 0.396, 16.998], [-14.486, 4.621, 16.953], [-7.344, 1.657, 17.405], [-2.438, 5.813, 17.386], [-17.152, 4.452, 17.338], [-12.257, 3.109, 17.365], [-7.897, 4.604, 18.662], [-3.011, 3.188, 18.625], [-17.726, 1.848, 18.61], [-12.808, 0.478, 18.609], [-10.561, 4.519, 19.018], [-5.67, 3.078, 19.059], [-0.736, 1.699, 19.01], [-15.481, 0.354, 18.968], [-9.825, 1.719, 19.374], [-4.95, 0.285, 19.384], [-0.012, 4.469, 19.34], [-14.76, 3.127, 19.318], [-7.327, 1.624, 20.769], [-2.422, 0.242, 20.682], [-17.155, 4.436, 20.669], [-12.238, 3.061, 20.654], [-11.513, 0.285, 21.023], [-6.597, 4.385, 21.102], [-1.691, 3.024, 21.007], [-16.427, 1.665, 21.008], [-9.267, 4.296, 21.478], [-4.341, 2.904, 21.462], [-19.076, 1.546, 21.452], [-14.179, 5.732, 21.414], [-9.849, 1.656, 22.742], [-4.934, 0.304, 22.728], [-19.682, 4.471, 22.653], [-14.769, 3.114, 22.671], [-12.489, 1.609, 23.046], [-7.594, 5.7, 23.145], [-2.671, 4.34, 23.138], [-17.414, 2.988, 23.14], [-11.772, 4.379, 23.326], [-6.84, 2.924, 23.568], [-1.912, 1.539, 23.288], [-16.712, 5.793, 23.341]]}}], "notes_on_the_results": {"notes": ["in 1 of its 2 cells the two crystals have mixed, so the interface isn't abrupt: the barrier there is that of the mixed layer found, and not of the contact's own crystal and face, and the interface energy includes the heat of that reaction, as far as this thin cell and short search let it go", "the search could add or remove atoms at the chemical potentials given, as if from a reservoir, and the interface energy includes what that gained; had the two crystals been their only source, with pure elements left over or the alloy's proportions shifted, the same cells would give 1.27 J/m², or less if those elements reacted in turn"]}, "run_times": ["structure search with the learned potential PET-MAD, 2 runs (132 to 223 atoms): 385 to 588 s each on 16 vCPUs (Intel Xeon).", "r²SCAN relaxation in our DFT code (132 atoms): 287 s on 16 vCPUs (AMD EPYC).", "r²SCAN single point in our DFT code (132 atoms): 1,231 s on 16 vCPUs (AMD EPYC).", "r²SCAN relaxation in our DFT code (223 atoms): 345 s on 60 vCPUs (AMD EPYC).", "r²SCAN single point in our DFT code (223 atoms): 880 s on 60 vCPUs (AMD EPYC)."]}